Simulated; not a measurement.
{"formula": "Y2Cr2O7", "space_group": "I4_1/a", "property": "electric field gradients and quadrupole couplings", "method": {"name": "r²SCAN+U (U = 1 eV on Cr)", "program": "dft", "known_error": "In our tests on 74 crystals, none a known magnet or with a U, 83 quadrupole couplings lay typically 10% from the measured ones, but small ones can be far off, and in four salts with nearly degenerate d orbitals Fe's Mössbauer splittings were mostly 1.6 to 3 times too large."}, "notes": ["The gradients are for atoms at rest. Vzz is the tensor's principal value of largest size. A coupling is the size of eQVzz/h, for the isotope's tabulated quadrupole moment Q (Stone, IAEA, INDC(NDS)-0833, 2021). A site's number counts its element's sites in the structure's order.", "The gradients are those of the magnetic state, whose order, uneven filling of the orbitals or slight distortion can give a site a gradient or an asymmetry that the structure's symmetry forbids. Where it makes a site's atoms differ, the largest is given. An NQR line leaves out the hyperfine field of that order, which would split it.", "The remaining notes are on the crystal's structure and ground state.", "r²SCAN+U can choose the wrong magnetic order, or give one to a crystal that really has none."], "caution": "Some of these results are doubtful; see the notes after them.", "values": {"sites": {"Y": {"Vzz_1e21_V_per_m2": -14.5, "asymmetry": 0.31}, "Cr": {"Vzz_1e21_V_per_m2": -6.63, "asymmetry": 0.85, "isotope": "53Cr", "quadrupole_coupling_size_MHz": 24.0, "highest_NQR_line_MHz": 13.4}, "O1": {"Vzz_1e21_V_per_m2": -0.018, "asymmetry": 0.0, "Vzz_axis": "along c", "isotope": "17O", "quadrupole_coupling_size_MHz": 0.011, "highest_NQR_line_MHz": 0.003}, "O2": {"Vzz_1e21_V_per_m2": 3.97, "asymmetry": 0.47, "Vzz_axis": "at right angles to c", "isotope": "17O", "quadrupole_coupling_size_MHz": 2.46, "highest_NQR_line_MHz": 0.709}, "O3": {"Vzz_1e21_V_per_m2": 3.3, "asymmetry": 0.52, "Vzz_axis": "at 24° to its shortest bond (to Cr)", "isotope": "17O", "quadrupole_coupling_size_MHz": 2.05, "highest_NQR_line_MHz": 0.585}}}, "structure": {"origin_choice": 2, "cell": {"a": 7.036, "c": 9.936}, "sites": [["Y", "8c", 0, 0, 0], ["Cr", "8d", 0, 0, 0.5], ["O", "4a", 0, 0.25, 0.125], ["O", "8e", 0, 0.25, 0.422], ["O", "16f", 0.2021, 0.0471, 0.6306]], "relaxed_in": "r²SCAN+U (U = 1 eV on Cr)", "starting_structure": "a calculated one from the Alexandria database"}, "ground_state": {"method": "r²SCAN+U", "program": "dft", "energy_above_hull_meV_per_atom": 38, "magnetic_order": "ferromagnetic"}, "notes_on_the_results": {"notes": ["By Löwdin's projections, O1's p orbital along the axis of Vzz holds 1.67 electrons, and the two across it 1.67 each on average; O2's p orbital along the axis of Vzz holds 1.59 electrons, and the two across it 1.69 each on average; O3's p orbital along the axis of Vzz holds 1.60 electrons, and the two across it 1.68 each on average. These counts move charge from anions to cations, so they compare only between sites with like neighbours, and to about 0.03 electron. In our tests an imbalance of under 0.2 electron followed the gradient poorly.", "Where the asymmetry is near 1, Vzz's sign and axis say little.", "The remaining notes are on the crystal's structure and ground state.", "Learned potentials relaxed some other structures of this formula and put them higher, and DFT didn't calculate them, so one may still be lower.", "The electrons with a U may settle in several states, and this is the lowest that a search found in this cell.", "In our tests on oxides of tetravalent or pentavalent Cr, so narrow a gap in r²SCAN with a U was typically a quarter of HSE06's. So it may be several times too narrow, though the only one that we could set against measurement was too wide."]}, "run_times": {"this_property": ["r²SCAN+U single point with electric field gradients (22 atoms, 6×6×6 k-mesh, spin-polarised): 26 s on 16 vCPUs (AMD EPYC).", "r²SCAN+U single point (22 atoms, 6×6×6 k-mesh, spin-polarised): 33 s on 16 vCPUs (AMD EPYC).", "Together these used 16 vCPU-minutes."]}}